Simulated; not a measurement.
{"formula": "La2Au3In", "space_group": "Fmmm", "property": "optical response and colour of a metal", "method": {"name": "r²SCAN", "program": "dft", "known_error": "In our tests on 21 metals, its reflectance near 633 nm missed the measured one by 4 percentage points in the median, but by 19 to 28 in copper, TiN and AuAl₂, and in an earlier test by 38 in VN."}, "notes": ["The spectrum is that of independent particles, without local fields or spin–orbit coupling. The free electrons' damping isn't calculated, but taken as 0.1 eV. The transitions between bands are smeared by 0.1 eV, and their lifetimes, which would smooth peaks and dips, are left out.", "A reflectance is a flat surface's at normal incidence, and the colour is that of its mirror reflection in daylight. They and ε are means over polarisations. The film is free-standing and has that mean ε, and the sunlight is AM1.5G. The sphere is far smaller than the wavelength, and a value for a range is a mean over photon energy.", "r²SCAN puts the filled d bands of Au too high, so any transitions from them begin too low, in a true metal by some tenths of an eV. r²SCAN misplaces the f levels of La, so the transitions from or to them are unreliable.", "The lowest plasmon is taken as the first energy at which ε₁ rises through zero with an ε₂ under 2, or under 5 if that zero is sharp. The strongest peak of energy loss can lie far higher. Over 8 eV ε₁ often grazes zero, so the plasmon can be many eV wide, and another zero could have counted. Its energy hasn't been tested against measurement."], "values": {"unscreened_plasma_energy_of_free_electrons_eV": 3.82, "least_unscreened_plasma_energy_over_polarisations_eV": 3.73, "polarisation_of_plasmon_and_onset": "none, as they are those of the mean ε", "lowest_plasmon_eV": 11.58, "interband_onset_eV": null, "reflectance_percent": {"450 nm": 41, "550 nm": 56, "633 nm": 58, "650 nm": 59}, "permittivity_at_633_nm": {"ε1": -6.0, "ε2": 13}, "interband_ε2": {"0.5 eV": 79, "0.75 eV": 53, "1 eV": 32, "1.25 eV": 23, "1.5 eV": 19, "2 eV": 13, "3 eV": 7.1, "5 eV": 7.2}, "plasmonic_quality_−ε1/ε2_at_633_nm": 0.45, "colour_CIELAB": {"L*": 79, "a*": -2, "b*": 14, "C*": 14}, "sunlight_absorbed_by_an_opaque_piece_percent": 39, "daylight_through_a_10_nm_film_percent": 37, "width_of_hyperbolic_range_eV": 0.0, "absorption_of_a_small_sphere_in_water_um2_per_um3": {"400 to 700 nm": 27, "700 to 1350 nm": 6.0}, "mean_interband_ε2_from_800_to_2500_nm": 38}, "structure": {"cell": {"a": 7.405, "b": 9.637, "c": 16.72}, "sites": [["La", "8f", 0.25, 0.25, 0.25], ["La", "8g", 0.2379, 0, 0], ["Au", "8i", 0, 0, 0.1685], ["Au", "16m", 0, 0.2471, 0.4164], ["In", "8i", 0, 0, 0.3342]], "relaxed_in": "r²SCAN", "starting_structure": "a calculated one from the Alexandria database"}, "ground_state": {"method": "r²SCAN", "program": "dft", "energy_above_hull_meV_per_atom": 41, "magnetic_order": "none"}, "notes_on_the_results": {"notes": ["The free electrons' plasma energy is 3.82 eV (3.9 along a, 3.7 along b and 3.9 along c). The mean ε₁ first rises through zero at 2.98 eV, but with an ε₂ of 7.2 that is too damped to count as a plasmon. The lowest zero that is sharp, or has little loss, is the plasmon at 11.58 eV.", "Up to 8 eV, the mean ε₂ of the transitions between bands has a local peak of 9.5 at 4.0 eV. It is already over 1 at 0.3 eV, the lowest energy that is looked at, so no onset is given. A clear window, in which it stays under 1 just above the plasmon, is looked for only where the plasmon lies under 5 eV.", "The absorption of a small sphere of it in water has no strong, clear peak between 0.5 and 5 eV, but rises to 64 μm² per μm³ by 5 eV. The sphere's plasmon needs ε₁ near −3.5 and a small ε₂.", "From 4.04 eV to 4.91 eV, ε₁ is negative for one polarisation and positive for another, and that is the widest of several such stretches. But to count as hyperbolic it has to be larger in size than ε₂ in both, and no such range is 0.05 eV wide. Within that stretch it comes nearest at 4.53 eV, where ε is −1.1 + 7.4i along a, 0.71 + 8.6i along b and 1.2 + 7.9i along c."]}, "run_times": {"this_property": ["r²SCAN single point with independent-particle optics (12 atoms, 245 k-points, 225 bands, k·p interpolation between the k-points): 5.1 min on 4 vCPUs (Intel Xeon)."]}}